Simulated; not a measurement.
{"formula": "AgSnO(PO4)", "space_group": "C2/c", "property": "lattice thermal conductivity", "of": {"temperature_K": 300}, "method": {"name": "the phonons' Boltzmann equation with three-phonon, four-phonon and isotope scattering, and wave-like tunnelling between branches, on forces from r²SCAN", "program": "The DFT code, phono3py 4.13 and FourPhonon 1.3, with our own scripts for the force constants", "known_error": "In our test of r²SCAN near 300 K on 44 crystals that are bonded in three dimensions, it lay typically 13% above single crystals' measured values and 50% above polycrystals', and one in ten was off by a factor of 2."}, "notes": ["The crystal is taken as perfectly ordered, and any mixing of its elements on one kind of site, as in a solid solution, would usually lower the conductivity, and greatly if their masses differ widely.", "The conductivity is a mean over directions, for the perfect lattice as it is at 0 K, whether or not that survives to this temperature.", "The force constants were fitted to the forces in 86 randomly displaced supercells, with Born charges found by perturbation theory with r²SCAN.", "The strongest bonds set the cubic forces' share, which says little of a loosely held atom.", "The carriers' medians are weighted by the heat that each mode carries, and that of the free path needn't be the product of the other two. These medians follow whichever modes still carry the heat, so more scattering can raise them.", "Branches are counted from the lowest at each wavevector.", "The phonons' mesh has 490 wavevectors, and a listed mode's share of the heat is that of all its equivalent wavevectors together. The modes nearest Γ also stand for the longer waves that the mesh misses, so their shares, and those of the lowest frequencies, depend on the mesh. The four-phonon rates are sampled at random, so the lifetime and share of a mode that is scattered mostly that way can be far off.", "Tunnelling between branches is in the conductivity, and is left out of the shares of the heat and of the medians.", "Wavevectors q are in the reciprocal axes of the conventional cell.", "The values leave out spin–orbit coupling.", "The remaining notes are on the crystal's structure and ground state.", "r²SCAN puts Cu's and Ag's filled d levels too high, so such a compound's gap is typically 0.8 to 1.5 eV too narrow, and can close."], "structure": {"cell": {"a": 6.944, "b": 8.795, "c": 7.253, "beta": 116.1}, "sites": [["Ag", "4e", 0, 0.3363, 0.25], ["Sn", "4a", 0, 0, 0], ["P", "4e", 0, 0.6818, 0.25], ["O", "4e", 0, 0.0827, 0.25], ["O", "8f", 0.0905, 0.2173, 0.6317], ["O", "8f", 0.1779, 0.4233, 0.9006]], "relaxed_in": "r²SCAN", "starting_structure": "a calculated one from the Alexandria database"}, "values": {"conductivity_W_per_m_K": 2.4, "conductivity_by_axis_W_per_m_K": {"a": 2.3, "b": 2.4, "c": 2.3}, "principal_conductivities_W_per_m_K": [2.2, 2.4, 2.7], "isotopically_pure_conductivity_W_per_m_K": 2.4, "conductivity_in_100_nm_grains_W_per_m_K": 2.1, "conductivity_by_axis_within_one_100_nm_grain_W_per_m_K": {"a": 1.9, "b": 2.1, "c": 2.1}, "frequency_below_which_heat_is_carried_in_100_nm_grains_cm-1": {"50%": 92, "90%": 279}, "percent_of_heat_by_the_lowest_three_branches_in_100_nm_grains": 29, "lattice_thermal_diffusivity_mm2_per_s": 1.0, "isochoric_heat_capacity_MJ_per_m3_K": 2.36, "heat_carriers": {"median_free_path_nm": 6.2, "median_speed_km_per_s": 2.2, "median_lifetime_ps": 2.8, "percent_of_heat_capacity_that_carries_half_the_heat": 2.5}, "frequency_below_which_heat_is_carried_cm-1": {"50%": 73, "90%": 264}, "percent_of_heat_by_frequency_cm-1": {"0 to 50": 32, "50 to 100": 29, "100 to 150": 16, "150 to 200": 7, "200 to 250": 5, "250 to 300": 4, "300 to 350": 1, "350 to 400": 1, "400 to 450": 0, "450 to 500": 1, "over 500": 5}, "percent_of_heat_by_branch": {"1": 10, "2": 19, "3": 8, "4": 6, "5": 13, "6": 6, "7 to 48": 38}, "modes_that_carry_the_most_heat": [{"branch": 2, "at": "q = (0, 0, 1/7)", "equivalent_wavevectors": 2, "frequency_cm-1": 25, "speed_km_per_s": 3.8, "lifetime_ps": 35, "percent_of_heat": 3.6}, {"branch": 2, "at": "q = (1/7, 0, 0)", "equivalent_wavevectors": 2, "frequency_cm-1": 21, "speed_km_per_s": 2.7, "lifetime_ps": 48, "percent_of_heat": 2.6}, {"branch": 5, "at": "q = (0, 1/5, 0)", "equivalent_wavevectors": 2, "frequency_cm-1": 53, "speed_km_per_s": 6.8, "lifetime_ps": 6.6, "percent_of_heat": 2.5}, {"branch": 2, "at": "q = (1/7, 0, −1/7)", "equivalent_wavevectors": 2, "frequency_cm-1": 26, "speed_km_per_s": 4.0, "lifetime_ps": 20, "percent_of_heat": 2.4}, {"branch": 2, "at": "q = (0, 1/5, 0)", "equivalent_wavevectors": 2, "frequency_cm-1": 20, "speed_km_per_s": 2.5, "lifetime_ps": 46, "percent_of_heat": 2.4}, {"branch": 2, "at": "q = (0, 1/5, 1/7)", "equivalent_wavevectors": 4, "frequency_cm-1": 32, "speed_km_per_s": 2.8, "lifetime_ps": 19, "percent_of_heat": 2.0}, {"branch": 5, "at": "q = (1/7, 1/5, 0)", "equivalent_wavevectors": 4, "frequency_cm-1": 61, "speed_km_per_s": 5.2, "lifetime_ps": 4.4, "percent_of_heat": 1.5}, {"branch": 2, "at": "q = (1/7, 1/5, 0)", "equivalent_wavevectors": 4, "frequency_cm-1": 37, "speed_km_per_s": 3.4, "lifetime_ps": 9.9, "percent_of_heat": 1.5}], "heat_capacity_weighted_anharmonic_linewidth_percent_of_frequency": 3.4, "cubic_forces_at_classical_thermal_displacements_percent_of_harmonic": 14, "four_phonon_percent_of_heat_carrying_phonons_scattering": 19, "tunnelling_percent_of_conductivity": 14}, "ground_state": {"method": "r²SCAN", "program": "dft", "energy_above_hull_meV_per_atom": 30, "magnetic_order": "none"}, "notes_on_the_results": {"notes": ["The direction of the lowest principal value lies 29° from c.", "The conductivity would be 29% higher without four-phonon scattering, and 1% lower in the relaxation-time approximation.", "Our own correction for the longest sound waves, which phono3py's mesh samples poorly, gives 10% of the conductivity.", "The grains' walls are taken to scatter every phonon. The conductivity in grains includes 0.33 W/(m K) of tunnelling, which was calculated again with the walls' scattering added to the modes' widths. The values by axis within one grain include tunnelling.", "Tunnelling isn't calculated again for the mean values without four-phonon scattering and with one isotope of each element, but is held at 0.33 W/(m K).", "By the fitted force constants, the lowest optical mode at Γ is 41 cm⁻¹, moving the atoms mostly along c, with 97% of its kinetic energy on Ag; and the lowest mode of the waves that double the cell, at q = (1/2, 1/2, 0), is 28 cm⁻¹, moving the atoms mostly along c, with 82% of its kinetic energy on Ag and 11% on Sn. Under 40 cm⁻¹ the fit can be off by tens of cm⁻¹, and can hide a weak instability. A mode can be low because its atoms are heavy, so these shares needn't show which atom is held most loosely.", "A separate calculation of its harmonic spectrum, by frozen waves, found no imaginary mode at its own wavevectors."]}, "run_times": {"this_property": ["Drawing of randomly displaced supercells: 2 s on 4 vCPUs (AMD EPYC).", "r²SCAN single point, 88 runs: from 9 s (48 atoms, 12 k-points) to 36 s (80 atoms, 24 k-points) on 16 vCPUs (AMD EPYC), summing to 23 min.", "r²SCAN single point, 2 runs (48 atoms, 9 k-points): 17 to 18 s each on 4 vCPUs (AMD EPYC).", "r²SCAN DFPT permittivity and Born charges with their ground state (16 atoms, 84 k-points, further k-points of its own for the field's response): 51 s on 16 vCPUs (AMD EPYC).", "phono3py and FourPhonon, phonon Boltzmann transport with three-phonon scattering and randomly sampled four-phonon processes, after a fit of force constants to given forces (16 atoms, 490 three-phonon q-points): 8.5 min on 16 vCPUs (AMD EPYC).", "Together these used 8.6 vCPU-hours."]}}